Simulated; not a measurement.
{"material": "amorphous SiO₂/largely crystalline HfO₂ with an oxide layer of 50% B and 50% Sc", "family": "dipole layers between amorphous silica and largely crystalline hafnia", "design": {"dopant": "B", "codopant": "Sc", "share": 50}, "added_cations_1e14_per_cm2": {"B": 3.63, "Sc": 3.63}, "method": "Learned potentials made this structure. NEP89 quenched the two films, and PET-MAD relaxed them, and then, with every mass set to 25 u, melted the middle of the stack at 5000 K, held it at 3200 K for 4.5 ps, cooled it to 1400 K in 9 ps and then to 100 K, and relaxed it. r²SCAN at 500 eV (PAW, Γ point, dipole correction) then relaxed it for up to 12 steps, towards 0.12 eV/Å. Atoms tagged 0 stayed where the potentials put them, and those tagged 2 moved as one body. The undoped stacks' and crystalline oxides' values were calculated beforehand in the DFT code, with the same PAW files. A threshold shift is the vacuum step of a blank, which is the same stack with a layer of HfO₂, less this stack's.", "check_against_measurements": "This method missed its check: for six elements, differences between mean shifts were 0.32 V off, where 0.25 was allowed and predicting no change gives 0.44. That supports a large change's direction, and not its size. The other quantities are unchecked. No measured shift was compared for B. Measured with Sc alone, in other stacks: −0.05 V for a whole film of its oxide, with fixed charge taken out (Adachi et al., ECS Transactions 11(4), 157, 2007).", "limits": "There is no silicon channel, gate metal or fixed charge, and the layer was put at the interface by hand. The potentials have no explicit long-range electrostatics. PET-MAD's energies favour large dipoles more than r²SCAN's do, so it probably exaggerates differences between layers. The slab's free faces can set its gap. The melt's height is fixed by an assumed volume for each oxide, which the added thickness mostly repeats.", "note": "This is one small glass. Its step scatters from glass to glass by 0.6 to 1.2 V, depending on the layer, so only the mean of many is a prediction. A state's shares are as the DFT code divides it among the atoms, and another division would give other shares.", "zero_of_the_shifts": "The blank only adds HfO₂ to HfO₂, which should shift nothing, yet its vacuum step lies 0.26 ± 0.05 V from that of the stack with no layer, for an unknown cause. So the zero of these shifts is unsure by about that much, and those from the blank were mostly more negative than the measured ones. This layer's mean shift is negative from the blank and positive from the stack with no layer, so the calculation doesn't show which way it moves a threshold.", "threshold_shift_of_all_cells_V": {"mean": -0.208, "standard_error": 0.075, "cells": 126, "mean_from_the_stack_with_no_layer": 0.061}, "r2SCAN": {"vacuum_step_hafnia_less_silica_eV": -1.351, "slab_gap_eV": 4.503, "highest_filled_state_shares": {"O": 0.95, "Si": 0.0, "Hf": 0.05, "B": 0.0, "Sc": 0.0}, "lowest_empty_state_shares": {"O": 0.39, "Si": 0.0, "Hf": 0.6, "B": 0.0, "Sc": 0.0}, "threshold_shift_V": -0.267, "largest_force_left_eV_per_angstrom": 0.97, "dopants": {"B": {"effective_coordination_number": 3.22, "oxygen_bond_angstrom": 1.397, "share_of_its_oxygens_on_Si": 0.54, "share_of_its_oxygens_on_Hf": 0.38}, "Sc": {"effective_coordination_number": 4.71, "oxygen_bond_angstrom": 2.066, "share_of_its_oxygens_on_Si": 0.59, "share_of_its_oxygens_on_Hf": 0.47}}, "Si_O_Si_bridges": 41, "oxygens_on_one_Si": 15, "O_O_bonds": 0}, "structure_from_the_learned_potentials": {"cell_angstrom": [10.5, 10.5, 29.0], "elements": "O O O O Si O Si O O O O O Si O O Si Si Si O Si Si O O O Si O Si O O Si O O O Si O O O O O Si Si O O Si O O O O O Si Si O O O O O O Si Si O Si O O O Si Si O O Si O O Si O O Hf Hf O O O O O O O O O Hf Hf O Hf O Hf Hf Hf Hf O O Hf O Hf O O O O O O O O Hf Hf O Hf Hf Hf O O O Hf O O O O O O Hf O Hf O O O O O O Hf Hf O O O Hf O O O O Hf Hf B B B O Sc O O O Sc O B O Sc O O O O O O Sc", "tags": "10110000110111101011100100001110110111110001000101110100000011100101001011211212112221121211122221221211121222221122222121121111121221211112221211111111111111111111", "positions_angstrom": [[2.864, 7.79, 10.651], [8.443, 6.073, 7.976], [4.991, 6.404, 10.587], [5.788, 0.499, 12.379], [9.724, 2.888, 8.458], [2.887, 0.908, 8.162], [4.263, 3.494, 7.13], [10.034, 6.24, 5.966], [0.723, 9.138, 10.334], [1.556, 9.537, 14.945], [4.219, 4.968, 6.463], [9.004, 6.31, 10.591], [3.426, 1.818, 9.42], [5.823, 8.188, 12.54], [4.933, 5.842, 13.25], [7.697, 0.242, 5.987], [2.714, 10.049, 13.942], [8.454, 5.959, 6.343], [6.543, 1.976, 10.341], [2.282, 3.812, 11.34], [5.638, 6.633, 12.033], [3.634, 6.554, 8.325], [2.22, 6.694, 6.16], [2.272, 9.93, 12.351], [1.938, 1.7, 7.076], [7.77, 4.581, 5.753], [6.352, 8.117, 6.247], [4.83, 7.526, 6.102], [7.571, 4.246, 9.778], [5.863, 0.569, 10.777], [8.398, 2.985, 11.956], [3.028, 2.708, 6.374], [8.91, 8.811, 9.138], [8.73, 5.301, 9.349], [8.655, 2.882, 7.27], [9.09, 2.016, 9.659], [3.797, 8.807, 14.072], [2.604, 5.158, 10.43], [2.385, 2.426, 10.501], [7.894, 2.786, 10.466], [7.491, 9.409, 8.63], [9.236, 10.458, 5.544], [0.541, 7.594, 8.061], [1.769, 8.652, 11.477], [6.641, 9.567, 5.515], [3.904, 3.24, 8.722], [10.012, 4.357, 9.092], [6.655, 9.878, 9.963], [6.643, 8.289, 7.83], [3.479, 6.445, 9.95], [8.449, 2.91, 13.572], [1.082, 7.657, 12.583], [7.672, 0.173, 7.621], [9.271, 6.44, 12.945], [0.144, 10.117, 7.828], [0.609, 8.67, 5.66], [5.844, 3.1, 6.959], [0.024, 8.908, 8.909], [0.727, 7.261, 6.461], [7.322, 1.73, 5.435], [0.256, 6.685, 13.539], [3.178, 3.82, 12.665], [0.708, 3.78, 11.867], [1.306, 0.767, 5.903], [0.179, 10.134, 6.198], [5.399, 8.645, 14.038], [0.671, 2.4, 7.876], [1.039, 5.252, 13.684], [3.73, 6.478, 6.727], [7.495, 7.1, 5.701], [4.385, 0.757, 10.142], [7.357, 3.101, 6.341], [5.054, 4.793, 15.746], [10.441, 5.374, 19.989], [7.43, 7.069, 23.137], [3.362, 5.295, 17.286], [2.287, 4.262, 18.625], [8.577, 1.82, 23.565], [7.306, 5.361, 19.219], [8.904, 3.571, 21.752], [5.752, 10.463, 17.947], [7.103, 8.105, 18.209], [3.327, 5.316, 23.562], [0.93, 3.567, 21.559], [0.891, 8.819, 23.517], [3.863, 10.348, 19.004], [8.505, 5.088, 17.594], [8.579, 8.818, 23.565], [6.006, 3.639, 19.27], [6.178, 3.572, 21.552], [5.628, 8.646, 16.853], [0.782, 10.482, 19.264], [0.756, 7.148, 19.416], [7.43, 3.57, 23.138], [3.333, 8.823, 23.561], [6.137, 8.821, 23.506], [4.769, 8.822, 22.032], [4.632, 3.533, 17.716], [10.021, 8.82, 22.043], [3.332, 1.82, 23.561], [8.374, 6.1, 15.747], [3.649, 3.57, 21.744], [6.864, 3.895, 17.126], [4.898, 6.838, 17.698], [2.789, 6.503, 15.617], [3.653, 7.07, 21.752], [10.114, 8.778, 19.915], [4.769, 1.822, 22.031], [7.433, 0.068, 23.138], [0.888, 1.821, 23.52], [10.02, 1.821, 22.044], [2.182, 3.568, 23.142], [6.926, 0.5, 19.525], [8.032, 1.478, 14.138], [8.902, 7.073, 21.747], [6.132, 5.32, 23.509], [2.182, 7.07, 23.142], [6.179, 7.068, 21.55], [0.932, 7.072, 21.558], [4.837, 5.272, 19.933], [3.652, 0.072, 21.745], [3.329, 0.927, 14.536], [0.558, 9.149, 17.577], [2.187, 0.069, 23.143], [5.316, 2.38, 15.778], [5.918, 6.93, 19.451], [10.443, 7.212, 15.059], [3.674, 9.214, 17.122], [4.923, 1.576, 19.859], [0.885, 5.324, 23.51], [9.652, 6.818, 18.084], [8.575, 5.322, 23.561], [4.766, 5.319, 22.034], [2.042, 8.239, 16.371], [6.136, 1.822, 23.505], [2.293, 9.25, 19.671], [5.857, 7.504, 15.137], [0.644, 3.608, 19.33], [5.031, 8.802, 19.92], [8.905, 0.07, 21.752], [0.931, 0.069, 21.562], [6.18, 0.069, 21.552], [9.031, 8.752, 17.835], [10.016, 5.323, 22.037], [9.113, 7.266, 15.556], [5.551, 3.61, 16.519], [8.483, 6.284, 11.842], [8.634, 8.476, 15.91], [3.301, 4.937, 14.26], [5.954, 9.864, 15.004], [2.356, 0.997, 18.215], [7.314, 3.911, 14.113], [3.35, 2.021, 16.268], [0.036, 1.76, 19.905], [0.379, 4.097, 13.138], [8.657, 10.494, 18.657], [6.531, 5.557, 14.631], [9.892, 3.802, 17.807], [2.108, 6.863, 18.029], [7.166, 6.064, 12.12], [2.69, 3.802, 15.87], [7.457, 2.315, 19.463], [9.957, 3.487, 13.915], [6.097, 1.222, 14.215]]}, "structure_after_r2SCAN": {"cell_angstrom": [10.5, 10.5, 29.0], "elements": "O O O O Si O Si O O O O O Si O O Si Si Si O Si Si O O O Si O Si O O Si O O O Si O O O O O Si Si O O Si O O O O O Si Si O O O O O O Si Si O Si O O O Si Si O O Si O O Si O O Hf Hf O O O O O O O O O Hf Hf O Hf O Hf Hf Hf Hf O O Hf O Hf O O O O O O O O Hf Hf O Hf Hf Hf O O O Hf O O O O O O Hf O Hf O O O O O O Hf Hf O O O Hf O O O O Hf Hf B B B O Sc O O O Sc O B O Sc O O O O O O Sc", "tags": "10110000110111101011100100001110110111110001000101110100000011100101001011211212112221121211122221221211121222221122222121121111121221211112221211111111111111111111", "positions_angstrom": [[2.953, 7.742, 10.636], [8.443, 6.073, 7.976], [5.073, 6.272, 10.468], [5.73, 0.026, 12.489], [9.724, 2.888, 8.458], [2.887, 0.908, 8.162], [4.263, 3.494, 7.13], [10.034, 6.24, 5.966], [0.793, 9.144, 10.282], [1.828, 9.321, 14.767], [4.219, 4.968, 6.463], [8.904, 6.285, 10.523], [3.464, 1.811, 9.409], [5.971, 8.161, 12.162], [4.966, 5.864, 13.125], [7.697, 0.242, 5.987], [2.887, 10.047, 13.788], [8.454, 5.959, 6.343], [6.751, 1.91, 11.075], [2.388, 3.759, 11.319], [5.708, 6.591, 11.904], [3.634, 6.554, 8.325], [2.22, 6.694, 6.16], [2.391, 9.926, 12.214], [1.938, 1.7, 7.076], [7.77, 4.581, 5.753], [6.352, 8.117, 6.247], [4.83, 7.526, 6.102], [7.501, 4.155, 9.656], [5.926, 0.484, 10.916], [8.719, 3.519, 11.821], [3.028, 2.708, 6.374], [8.912, 8.819, 9.149], [8.678, 5.249, 9.311], [8.655, 2.882, 7.27], [9.043, 2.002, 9.646], [4.138, 8.986, 13.864], [2.648, 5.114, 10.412], [2.396, 2.37, 10.474], [7.97, 2.84, 10.547], [7.491, 9.409, 8.63], [9.236, 10.458, 5.544], [0.541, 7.594, 8.061], [1.844, 8.64, 11.403], [6.641, 9.567, 5.515], [3.904, 3.24, 8.722], [10.012, 4.357, 9.092], [6.699, 9.932, 9.954], [6.643, 8.289, 7.83], [3.532, 6.39, 9.93], [8.671, 3.007, 13.384], [1.088, 7.67, 12.465], [7.672, 0.173, 7.621], [9.387, 6.227, 12.833], [0.144, 10.117, 7.828], [0.609, 8.67, 5.66], [5.844, 3.1, 6.959], [0.024, 8.908, 8.909], [0.727, 7.261, 6.461], [7.322, 1.73, 5.435], [0.32, 6.686, 13.436], [3.353, 3.724, 12.584], [0.854, 3.753, 11.914], [1.306, 0.767, 5.903], [0.179, 10.134, 6.198], [5.744, 8.98, 13.6], [0.671, 2.4, 7.876], [1.215, 5.316, 13.646], [3.73, 6.478, 6.727], [7.495, 7.1, 5.701], [4.563, 0.909, 10.147], [7.357, 3.101, 6.341], [5.309, 4.715, 15.556], [10.668, 5.203, 19.699], [7.815, 6.924, 22.842], [3.752, 5.27, 17.127], [2.55, 4.337, 18.456], [8.963, 1.675, 23.269], [7.692, 5.232, 18.96], [9.289, 3.426, 21.456], [6.355, 10.364, 17.698], [7.602, 8.066, 18.161], [3.713, 5.171, 23.267], [1.316, 3.422, 21.264], [1.276, 8.674, 23.222], [4.369, 10.26, 18.654], [8.81, 4.956, 17.333], [8.964, 8.673, 23.27], [6.359, 3.482, 19.004], [6.564, 3.427, 21.257], [6.322, 8.597, 16.483], [1.233, 10.379, 18.967], [1.118, 6.891, 19.128], [7.816, 3.425, 22.843], [3.719, 8.678, 23.266], [6.523, 8.676, 23.211], [5.155, 8.677, 21.736], [4.899, 3.444, 17.512], [10.407, 8.675, 21.747], [3.718, 1.675, 23.265], [8.404, 6.061, 15.559], [4.035, 3.425, 21.448], [7.137, 3.745, 16.915], [5.454, 6.809, 17.321], [3.121, 6.489, 15.472], [4.039, 6.925, 21.456], [10.574, 8.573, 19.618], [5.154, 1.677, 21.736], [7.818, -0.077, 22.843], [1.274, 1.676, 23.224], [10.406, 1.676, 21.748], [2.568, 3.423, 22.846], [7.46, 0.379, 19.275], [8.386, 1.427, 13.519], [9.288, 6.928, 21.451], [6.518, 5.176, 23.214], [2.568, 6.925, 22.847], [6.565, 6.923, 21.255], [1.317, 6.928, 21.262], [5.206, 5.163, 19.611], [4.038, -0.072, 21.449], [3.279, 0.988, 14.398], [0.981, 9.086, 17.293], [2.573, -0.076, 22.848], [5.546, 2.29, 15.58], [6.307, 6.846, 19.15], [10.377, 7.283, 14.868], [4.301, 9.212, 16.81], [5.356, 1.476, 19.561], [1.271, 5.179, 23.215], [10.084, 6.669, 17.715], [8.961, 5.178, 23.266], [5.152, 5.174, 21.738], [2.624, 8.262, 16.243], [6.522, 1.678, 23.21], [2.79, 9.264, 19.354], [6.231, 7.662, 14.634], [0.942, 3.483, 19.031], [5.386, 8.674, 19.633], [9.291, -0.075, 21.457], [1.317, -0.076, 21.267], [6.566, -0.076, 21.257], [9.5, 8.653, 17.633], [10.402, 5.178, 21.742], [9.089, 7.249, 15.37], [5.809, 3.511, 16.311], [8.515, 6.137, 11.804], [8.56, 8.437, 15.813], [3.443, 4.91, 14.141], [6.386, 10.004, 14.784], [2.784, 0.939, 17.874], [7.353, 3.684, 14.051], [3.538, 2.0, 16.098], [0.452, 1.632, 19.629], [0.543, 4.149, 13.157], [9.232, 10.406, 18.45], [6.656, 5.56, 14.371], [10.193, 3.652, 17.504], [2.65, 6.902, 17.904], [7.208, 5.922, 12.165], [2.906, 3.822, 15.77], [7.888, 2.212, 19.191], [10.096, 3.594, 13.956], [6.487, 1.375, 14.033]]}, "run_times": ["melt and quench of 2 cells with the learned potential PET-MAD, 64 runs (164 atoms): 2,344 to 6,112 s each on 4 vCPUs (AMD EPYC, Intel Xeon).", "r²SCAN relaxation, 128 runs (164 atoms): 100 to 1,274 s each on 16 vCPUs (AMD EPYC, Intel Xeon).", "HSE06 single point, 4 runs (164 atoms): 484 to 896 s each on 16 vCPUs (AMD EPYC, Intel Xeon)."]}